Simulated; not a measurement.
{"defect": "interstitial H", "place": "0.9 Å into the amorphous SiO₂ from interface 1, orthorhombic HfO₂(100) under amorphous SiO₂", "stack": "orthorhombic HfO₂(100) on amorphous SiO₂", "series": ["interstitial H in a stack of orthorhombic HfO₂(100) on amorphous SiO₂, by its depth at interface 1, orthorhombic HfO₂(100) under amorphous SiO₂", "interstitial H beside site 233 in a stack of orthorhombic Hf₀.₅Zr₀.₅O₂(100) on amorphous SiO₂, and in stacks of the same bonding, by the share of Zr among Hf and Zr"], "model": "The clean cell has 261 atoms and is 11.3 × 11.3 Å in the plane. It repeats 13 Å of orthorhombic HfO₂ and 13 Å of amorphous SiO₂, with no vacuum. The periodic stack has 13 Å of orthorhombic HfO₂(100), at its own lattice, and 13 Å of amorphous SiO₂, with two abrupt interfaces and no hydrogen. The crystal's longest axis is normal to the interfaces, so it is polarised along them, and not across them. The glass was melted and quenched between the crystal's faces, with springs to keep the crystal whole, on the learned potential NEP89, and then annealed on the learned potential PET-MAD, while a restraint kept the layers from polarising along the normal. This one was chosen from 8 that r²SCAN relaxed, by their energies, gaps, built-in fields and odd coordinations. r²SCAN aged it by keeping whichever of 210 local disturbances lowered it, and relaxed its atoms and its period. It is one model of many possible local structures.", "method": "Plane-wave PAW DFT in our DFT code, with waves that fade out about a cutoff of 510 eV and end at 561, the one k-point (¼, ¼, ¼) and 0.01 eV of Gaussian smearing. The meta-GGA r²SCAN and the screened hybrid HSE06 each relaxed all the atoms, at a fixed lattice. The learned potential PET-MAD, which knows no charge, relaxed 78 starts near this site and proposed 25 forms. Rough neutral single points, and then the relaxed states' orbitals, suggested which charges could be stable with the Fermi level between about -0.5 and 6.9 eV on HSE06's scale below. No charge past ±4 was tried, nor past ±2 in a cell that differs from the clean one only by an O atom or an added H. r²SCAN relaxed the likeliest forms, and some that were built by rule, with the charge +2, +1, 0 or −1. In each charge that it held, it also relaxed any new form among the lowest two that another learned potential found from those forms and 32 or more distortions. That search had two rounds, whose starts and forms are counted together, repeats included. The second had more and other distortions, and handed up to twice as many forms to r²SCAN. HSE06 relaxed the lowest of them and further starts, with the charge +1, 0 or −1. Each charge's lowest state was then solved again, in every functional, with a free spin and a search for lower electronic states. A charge counts only if it stays at the defect. Its periodic images are removed by this study's own solution of Komsa and Pasquarello's model, with a Gaussian charge and a fitted dipole between layers of calculated permittivity, lined up at the far atoms. As a check, HSE06 relaxed each state again in a cell of twice the area, without that search. A layer's band edges are calculated apart, in the same functional on a k-mesh, and lined up by the potential at its inner atoms. They are the bulk material's, and lack a thin layer's confinement, though a monolayer's are those of the lone sheet. A crystal's have r²SCAN's shift from spin–orbit coupling, which nothing else has, and a glass's lie in the tails of its bands. No energy has vibrations or temperature.", "known_errors": "Against 10 measured levels of dangling bonds at Si and SiC under SiO₂, HSE06 was 0.58 eV off on average (28% of the gap). That failed our check, as it did no better between like cases than predicting no change. On Si its +1/0 levels were on average 0.31 eV too low (28%), and its 0/−1 levels 0.13 eV too high (12%). On SiC those of a C adatom over a second-layer C, which may not be the measured centre, were 2.01 eV too high (62%). Against 46 measured levels of main-group defects in bulk crystals, placed in the middle of such stacks' channels, HSE06 gave a value for 43, and was 0.13 eV off on average (7% of the gap). That missed our marks, but beat predicting no change between like cases. Against 24 measured levels of transition metals placed likewise, HSE06 was 0.18 eV off on average (13% of the gap). That passed our check. Against 9 measured levels in insulators, which are less surely assigned, HSE06 gave a value for 7, and was 0.54 eV off on average (8% of the insulator's calculated gap), mostly too low. That missed our marks, but beat predicting no change between like cases. Against 36 measured valence offsets at insulators, HSE06 was 0.73 eV off on average (36% of their size), mostly too low. That missed our marks, but beat predicting no change between like cases. HSE06's isotropic hyperfine couplings were a median of 22% from 9 measured ones. That missed our marks, but beat predicting no change between like cases. This stack's HSE06 barrier for holes from orthorhombic HfO₂ into amorphous SiO₂, as a mean over its interfaces, is 0.52 eV (52%) under the median of 2 laboratories' measurements. A 4×4 k-mesh moved r²SCAN's formation energies of seven defects by up to 0.03 eV (about 1%) in a stack on Si that is 12 Å wide, and a Si vacancy's by 0.18 eV (about 5%) in one of 11 Å. The search for forms had one round unless the method says two, and it can miss a lower one, above all in a glass. After one round, a harder search put some charge over 0.1 eV lower in r²SCAN in 18 of 70 random defects, by 0.55 eV on average (19% of those formation energies) and up to 1.3. After two, a third round did so in 8 of 50 others, by 0.47 eV on average (23% of those formation energies) and up to 1.0. A state with fewer than two unpaired electrons had our DFT code's light search for lower electronic states, and its standard one lowered none of 180 such states. In 139 defects, VASP's r²SCAN levels on the same structures differed by 0.02 eV on average (0.8% of the first layer's HSE06 gap).", "notes": ["In HSE06's charge 0 the H is no atom or hydride, but still a proton on an anion, and each electron beyond charge +1 lies on the stack's own atoms beside it.", "The defect may have further levels in its own layer's wider gap, since a charge whose orbital lies in the bands of orthorhombic HfO₂ can't be kept on it here."], "conventions": "Edges, levels and orbitals count from each functional's own valence edge of orthorhombic HfO₂, where that layer comes nearest to the defect. A formation energy has the Fermi level there, and exchanges atoms with H₂ molecules. Atoms keep their numbers in the clean stack. The near atoms' places count from the defect's centre, with z across the layers. Each is at its periodic image nearest that, so a bond may cross the cell's edge. An IAO charge is an atom's charge in our DFT code's intrinsic atomic orbitals. A distortion includes any shift of whole layers against each other, which so small a cell can exaggerate.", "band_edges_eV": {"HSE06": {"orthorhombic HfO₂": {"valence": 0.0, "conduction": 6.03}, "amorphous SiO₂": {"valence": -0.55, "conduction": 6.93}}, "HISS": {"orthorhombic HfO₂": {"valence": 0.0, "conduction": 6.91}, "amorphous SiO₂": {"valence": -0.59, "conduction": 7.96}}, "TASK": {"orthorhombic HfO₂": {"valence": 0.0, "conduction": 5.81}, "amorphous SiO₂": {"valence": -0.54, "conduction": 7.96}}, "r²SCAN": {"orthorhombic HfO₂": {"valence": 0.0, "conduction": 4.89}, "amorphous SiO₂": {"valence": -0.47, "conduction": 5.89}}, "G₀W₀ from HSE06, in the bulk crystal, on HSE06's scale, with no like correction to the defect's levels": {"known_error": "G₀W₀'s edges aren't shown to be better than the hybrids'. It has no vertex terms or vibrations, its gap of Si is 1.41 eV, or 26% over the 1.12 measured at room temperature, and a start from r²SCAN made seven crystals' gaps 6 to 15% narrower.", "orthorhombic HfO₂": {"valence": -0.82, "conduction": 6.08}}}, "lowest held charges as the Fermi level rises through the gap of orthorhombic HfO₂": {"HSE06": ["+1", "−1"], "HISS": ["+1", "−1"], "TASK": ["+1", "−1"], "r²SCAN": ["+1", "−1"]}, "charge_transition_levels": [{"charges": "+1/0", "eV": {"HSE06": 5.77, "HISS": 6.54, "TASK": 5.42, "r²SCAN": 4.94}, "against orthorhombic HfO₂": {"in the gap": ["HSE06", "HISS", "TASK"], "over the conduction edge": ["r²SCAN"]}, "in_HSE06": {"both_charges_can_be_the_lowest": false, "mass_weighted_distortion_angstrom_root_u": 5.7, "note": "The two charges differ in their bonds, so the distortion and any relaxation energy include that rebonding, which may have a barrier.", "from the edges of orthorhombic HfO₂, eV": {"over_valence": 5.77, "under_conduction": 0.26}, "from the edges of amorphous SiO₂, eV": {"over_valence": 6.32, "under_conduction": 1.15}, "at the fixed atoms of charge 0": {"vertical_level_eV": 3.8, "relaxation_energy_eV": 1.97}, "eV in a cell of twice the area": 5.77}}, {"charges": "+1/−1", "eV": {"HSE06": 4.01, "HISS": 4.7, "TASK": 3.34, "r²SCAN": 3.13}, "against orthorhombic HfO₂": {"in the gap": ["HSE06", "HISS", "TASK", "r²SCAN"]}, "in_HSE06": {"both_charges_can_be_the_lowest": true, "mass_weighted_distortion_angstrom_root_u": 9.8, "note": "The two charges differ in their bonds, so the distortion and any relaxation energy include that rebonding, which may have a barrier.", "from the edges of orthorhombic HfO₂, eV": {"over_valence": 4.01, "under_conduction": 2.02}, "from the edges of amorphous SiO₂, eV": {"over_valence": 4.56, "under_conduction": 2.91}, "eV in a cell of twice the area": 4.02}}, {"charges": "0/−1", "eV": {"HSE06": 2.25, "HISS": 2.87, "TASK": 1.26, "r²SCAN": 1.33}, "against orthorhombic HfO₂": {"in the gap": ["HSE06", "HISS", "TASK", "r²SCAN"]}, "in_HSE06": {"both_charges_can_be_the_lowest": false, "note": "The two charges differ in their bonds, so the distortion and any relaxation energy include that rebonding, which may have a barrier.", "from the edges of orthorhombic HfO₂, eV": {"over_valence": 2.25, "under_conduction": 3.78}, "from the edges of amorphous SiO₂, eV": {"over_valence": 2.8, "under_conduction": 4.67}, "eV in a cell of twice the area": 2.27}}], "U = E(q+1) + E(q−1) − 2E(q), in eV, by q": {"0": {"HSE06": -3.52, "HISS": -3.66, "TASK": -4.15, "r²SCAN": -3.61}}, "charge_states": [{"charge": "+1", "formation_energy_eV": {"HSE06": -3.72, "HISS": -4.43, "r²SCAN": -2.86}, "in_HSE06": {"net_spin_moment_mu_B": 0, "atoms": [{"atom": "H262", "bonds_angstrom": {"O229": 0.966}, "iao_charge": 0.42}], "new_bonds_angstrom": {"Hf49–O106": 2.54, "O229–H262": 0.97}, "largest_move_of_a_host_atom_angstrom": {"within 5 Å": 0.26, "beyond": 0.12}, "included_correction_for_periodic_images_eV": 0.08, "near_atoms_angstrom": {"H262": [-0.43, -0.58, 0.55], "O250": [0.7, 0.8, -0.84], "O229": [-0.12, -1.49, 0.45], "Si175": [2.08, 0.39, -0.08], "O193": [2.04, 0.54, 1.54], "Hf49": [0.72, -1.94, -1.78], "O132": [2.39, -1.08, -0.77], "O141": [0.16, 2.23, 1.62], "Hf44": [-0.52, 1.44, -2.37], "O126": [-0.45, -0.58, -2.79], "O233": [-2.39, 1.35, -1.25], "Si176": [-0.95, -2.58, 1.41], "O235": [-2.27, 0.16, 2.12], "O242": [-0.79, 3.15, -0.6], "Si166": [1.4, 1.71, 2.51], "O225": [-3.04, -1.12, -0.89], "Si154": [0.48, 3.38, 0.52]}}, "change of HSE06's formation energy in a cell of twice the area, eV": -0.02, "higher_forms_without_the_electronic_search": {"r²SCAN": [{"eV_higher": 0.25, "net_spin_moment_mu_B": 0, "new_bonds_angstrom": {"O225–H262": 0.97}, "broken_bonds_angstrom": {"Hf45–O225": 2.93}}, {"eV_higher": 0.56, "net_spin_moment_mu_B": 0, "new_bonds_angstrom": {"O250–H262": 1.02}}]}}, {"charge": "0", "formation_energy_eV": {"HSE06": 2.05, "HISS": 2.1, "r²SCAN": 2.08}, "in_HSE06": {"net_spin_moment_mu_B": 1, "atoms": [{"atom": "H262", "bonds_angstrom": {"O250": 1.009}, "iao_charge": 0.4}, {"atom": "Hf44", "bonds_angstrom": {"O126": 2.071, "O97": 2.101, "O103": 2.148, "O119": 2.215, "O233": 2.245, "O250": 2.258, "O242": 2.448}, "iao_charge": 1.39, "iao_charge_in_the_clean_stack": 1.58}, {"atom": "Hf48", "bonds_angstrom": {"O128": 2.03, "O145": 2.054, "O197": 2.081, "O241": 2.171, "O118": 2.184, "O107": 2.37}, "iao_charge": 1.47, "iao_charge_in_the_clean_stack": 1.65}], "new_bonds_angstrom": {"O250–H262": 1.01}, "largest_move_of_a_host_atom_angstrom": {"within 5 Å": 0.52, "beyond": 0.07}, "hirshfeld_spins": {"Hf44": 0.37, "Hf48": 0.28}, "hyperfine_couplings_MHz": [{"atom": "Hf48", "isotope": "Hf-177", "isotropic": 168.7, "principal_values": [159.2, 162.0, 184.8]}, {"atom": "Hf44", "isotope": "Hf-177", "isotropic": 152.8, "principal_values": [132.2, 146.3, 179.9]}, {"atom": "O97", "isotope": "O-17", "isotropic": -17.9, "principal_values": [-30.9, -11.5, -11.4]}, {"atom": "H262", "isotope": "H-1", "isotropic": 23.1, "principal_values": [20.9, 21.5, 27.0]}], "localised_orbitals": [{"eV": 4.3, "spin": "up", "filling": 1.0, "share_on_the_near_atoms": 0.41, "largest_shares": {"Hf44": 0.3, "Hf48": 0.22, "O97": 0.1, "O145": 0.06}}], "included_correction_for_periodic_images_eV": 0.0, "near_atoms_angstrom": {"H262": [0.0, 0.0, 0.0], "O250": [0.56, 0.69, -0.48], "O229": [-0.08, -1.56, 0.29], "Si175": [2.14, 0.32, 0.03], "Hf49": [0.63, -2.04, -1.63], "O132": [2.39, -1.1, -0.76], "O193": [2.13, 0.53, 1.64], "O141": [0.18, 2.21, 1.68], "O126": [-0.33, -0.56, -2.72], "Hf44": [-0.4, 1.48, -2.36], "O233": [-2.35, 1.32, -1.26], "Si176": [-0.88, -2.53, 1.3], "O235": [-2.32, 0.15, 2.1], "O242": [-0.78, 3.11, -0.57], "Si166": [1.43, 1.7, 2.56], "O225": [-3.06, -1.16, -0.93], "Si154": [0.46, 3.37, 0.57], "O197": [3.33, 1.09, -0.73], "O145": [1.84, 3.26, -0.21], "O103": [-1.99, 1.11, -3.76], "O97": [0.8, 1.82, -4.05], "Hf48": [3.05, 2.85, -1.82], "O119": [-1.06, 3.4, -3.24], "O118": [3.46, 1.27, -3.27], "O128": [1.93, 4.18, -2.86], "O241": [4.72, 3.62, -0.67], "O107": [4.58, 3.53, -3.49]}}, "change of HSE06's formation energy in a cell of twice the area, eV": -0.03, "higher_forms_without_the_electronic_search": {"r²SCAN": [{"eV_higher": 0.47, "net_spin_moment_mu_B": 1}]}}, {"charge": "−1", "formation_energy_eV": {"HSE06": 4.3, "HISS": 4.98, "r²SCAN": 3.4}, "in_HSE06": {"net_spin_moment_mu_B": 0, "atoms": [{"atom": "H262", "bonds_angstrom": {"Si169": 1.48}, "iao_charge": -0.16}, {"atom": "Si169", "bonds_angstrom": {"H262": 1.48, "O254": 1.591, "O233": 1.618, "O214": 1.622}, "bond_angles_degrees": [104.4, 107.1, 107.3, 107.6, 111.6, 118.0], "iao_charge": 1.5, "iao_charge_in_the_clean_stack": 1.78}, {"atom": "O242", "bonds_angstrom": {"Si154": 1.645, "Hf44": 2.155, "Hf50": 2.277}, "bond_angles_degrees": [108.2, 121.0, 125.7], "iao_charge": -0.87, "iao_charge_in_the_clean_stack": -0.87}], "new_bonds_angstrom": {"Si169–H262": 1.48}, "broken_bonds_angstrom": {"Si169–O242": 2.72}, "largest_move_of_a_host_atom_angstrom": {"within 5 Å": 0.8, "beyond": 0.22}, "included_correction_for_periodic_images_eV": 0.05, "near_atoms_angstrom": {"O250": [0.8, 0.8, -0.94], "O229": [0.0, -1.6, 0.36], "Si175": [2.12, 0.36, -0.11], "Hf49": [0.58, -1.9, -1.54], "O193": [2.13, 0.54, 1.51], "O141": [0.21, 2.19, 1.51], "Hf44": [-0.6, 1.51, -2.27], "O132": [2.46, -1.11, -0.79], "O126": [-0.52, -0.6, -2.73], "Si176": [-0.84, -2.55, 1.34], "O233": [-2.46, 1.31, -1.25], "O235": [-2.22, 0.18, 2.16], "Si166": [1.44, 1.72, 2.43], "O242": [-0.56, 3.16, -0.89], "Si154": [0.48, 3.34, 0.37], "O225": [-3.05, -1.17, -0.95], "O254": [-2.5, 2.62, 1.05], "Si169": [-3.16, 2.49, -0.39], "H262": [-4.55, 2.02, -0.2], "O214": [-3.21, 3.81, -1.34], "Hf50": [-1.47, 4.98, -1.92]}}, "change of HSE06's formation energy in a cell of twice the area, eV": -0.01, "higher_forms_without_the_electronic_search": {"r²SCAN": [{"eV_higher": 1.21, "net_spin_moment_mu_B": 0, "new_bonds_angstrom": {"Hf45–H262": 1.91, "Hf49–H262": 1.97, "Hf50–O137": 2.41}, "broken_bonds_angstrom": {"Hf45–O225": 3.44}}, {"eV_higher": 1.31, "net_spin_moment_mu_B": 0, "new_bonds_angstrom": {"Si177–H262": 1.51}, "broken_bonds_angstrom": {"Hf46–O98": 2.92}}, {"eV_higher": 1.47, "net_spin_moment_mu_B": 0, "new_bonds_angstrom": {"Hf44–H262": 1.94, "Hf48–O250": 2.22, "Hf49–H262": 2.04}}, {"eV_higher": 1.51, "net_spin_moment_mu_B": 0, "new_bonds_angstrom": {"Hf48–O250": 2.15, "Si175–H262": 1.48}}, {"eV_higher": 3.48, "net_spin_moment_mu_B": 0, "new_bonds_angstrom": {"Hf44–Hf48": 3.33, "O250–H262": 1.01}}]}}], "charges_tried_and_not_held": {"r²SCAN": {"+2": "the charge or a change of bonds went elsewhere in the stack"}}, "agreement_of_the_functionals": {"formation_energies_of_one_sign": "3 of 3"}, "run_times": ["r²SCAN relaxation in our DFT code, 27 runs (261 to 262 atoms): 95 to 1,384 s each on 16 vCPUs (AMD EPYC, AMD EPYC 9755, Intel Xeon).", "search of the defect's forms with the learned potential PET-MAD, 2 runs (262 atoms): 462 to 521 s each on 16 vCPUs (AMD EPYC, Intel Xeon).", "r²SCAN single point with a search for lower states in our DFT code (261 atoms): 261 s on 16 vCPUs (AMD EPYC).", "r²SCAN rough single points on the proposed forms in our DFT code, 7 runs (262 atoms): 112 to 433 s each on 16 vCPUs (AMD EPYC, AMD EPYC 9755, Intel Xeon, Intel Xeon 6975P-C, Intel Xeon Platinum 8488C).", "relaxations with a learned potential, and not DFT, 6 runs (262 atoms): 8 to 16 s each on one shared H100.", "r²SCAN single point with a search for lower states in our DFT code, 3 runs (262 atoms): 210 to 328 s each on 32 vCPUs (AMD EPYC, Intel Xeon).", "HSE06 relaxation in our DFT code, 4 runs (261 to 262 atoms): 481 to 2,153 s each on 32 vCPUs (AMD EPYC, AMD EPYC 9755).", "HSE06 single point with a search for lower states in our DFT code (261 atoms): 63 s on one H200.", "HSE06 single point with a search for lower states in our DFT code, 4 runs (262 atoms): 1,180 to 2,727 s each on 32 vCPUs (AMD EPYC, Intel Xeon).", "HISS single point with a search for lower states in our DFT code, 3 runs (262 atoms): 1,419 to 3,034 s each on 32 vCPUs (AMD EPYC, Intel Xeon).", "HISS single point with a search for lower states in our DFT code (261 atoms): 75 s on one H200.", "TASK single point with a search for lower states in our DFT code, 3 runs (262 atoms): 185 to 265 s each on 32 vCPUs (AMD EPYC, Intel Xeon).", "TASK single point with a search for lower states in our DFT code (261 atoms): 414 s on 16 vCPUs (AMD EPYC).", "HSE06 relaxation in our DFT code (522 atoms): 42 s on one H200.", "HSE06 relaxation in our DFT code, 3 runs (523 atoms): 70 to 163 s each on one H100."]}